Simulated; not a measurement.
{"formula": "CsBiGeS4", "space_group": "P2_1/c", "property": "an insulator's optical gap, which is its quasiparticle gap less the exciton's binding", "method": {"name": "G₀W₀ with the Bethe–Salpeter equation, starting from the crystal as relaxed in r²SCAN+rVV10", "program": "dft", "as_run": ["Optical gap by G₀W₀ and the Bethe–Salpeter equation, in the DFT code, from r²SCAN's states on its structure from r²SCAN+rVV10. Spin–orbit coupling, phonons and the ions' screening are left out."], "by_quantity": ["optical gap: G₀W₀ and the Bethe–Salpeter equation, for the lowest exciton, which may be dark or indirect; estimated for the indirect exciton, with the direct one at 2.90 eV"], "in_general": "The lowest singlet exciton's binding energy is taken off G₀W₀'s gap from r²SCAN, which copper can make 1 eV too low. Spin–orbit coupling, phonons and the ions' screening are left out. The result missed 45 measured optical gaps above 3 eV by 0.4 eV on average, against HSE06's 0.8. It was 0.3 eV too high in d⁰ and f⁰ oxides under 5 eV, probably partly because our basis is incomplete, and averaged 0.3 too low above 5 eV. The DFT code calculates the quasiparticle levels and solves the equation. Our own scripts extrapolate both in k-points and basis, subtract the binding from the gap, and use the Wannier–Mott formula for an exciton that is too wide.", "caveats": ["No parameter was fitted to measurement, but r²SCAN is G₀W₀'s usual start here because it came nearest to measured gaps in tests, which may have included this crystal."]}, "notes": ["Optical gap by G₀W₀ and the Bethe–Salpeter equation, in the DFT code, from r²SCAN's states on its structure from r²SCAN+rVV10. Spin–orbit coupling, phonons and the ions' screening are left out."], "values": {"optical_gap_by_G₀W₀_and_the_Bethe–Salpeter_equation_in_eV": "2.75 (estimated for the indirect exciton, with the direct one at 2.90 eV)", "energy_of_the_lowest_direct_exciton_by_G₀W₀_and_the_Bethe–Salpeter_equation_in_eV": 2.9, "excess_of_the_least_direct_gap_over_the_band_gap_by_G₀W₀_before_the_exciton_in_eV": 0.15, "binding_energy_of_the_exciton_that_the_optical_gap_counts_in_eV": 0.29, "band_gap_by_G₀W₀_before_the_exciton_in_eV": 3.04, "is_found_to_have_a_dark_or_weak_lowest_exciton_with_no_bright_line_within_0.4_eV_(counted_as_no_if_its_brightness_isn't_calculated)": false}, "structure": {"cell": {"a": 6.543, "b": 6.847, "c": 18.995, "beta": 111.41}, "sites": [["Cs", "4e", 0.2103, 0.2523, 0.4667], ["Bi", "4e", 0.3166, 0.7054, 0.2766], ["Ge", "4e", 0.1228, 0.2267, 0.6621], ["S", "4e", 0.1471, 0.1689, 0.7806], ["S", "4e", 0.2267, 0.7547, 0.4096], ["S", "4e", 0.3127, 0.5157, 0.1402], ["S", "4e", 0.3007, 0.008, 0.1496]], "relaxed_in": "r²SCAN+rVV10", "starting_structure": "a measured one from the Crystallography Open Database"}, "notes_on_the_results": {"notes": ["Band gap by G₀W₀: 3.04 eV, indirect, from a point near k = (0.19, 0.22, 0.17) to the zone-boundary point k = (0.5, 0, −1). The least direct gap is 3.19 eV, at the zone-boundary point k = (0.5, 0, −1). Here k is in the reciprocal axes of the conventional cell.", "On r²SCAN's bands, all moved by one shift, the equation binds the lowest singlet exciton by 0.30 eV below the least direct gap, with an electronic permittivity of 5.10 in the random-phase approximation, after numerical corrections to the 0.37 and 0.33 eV that meshes of 16 and 30 k-points give. On G₀W₀'s own levels, by a run on a coarse mesh, that becomes 0.29 eV.", "The lowest singlet is dark, with an oscillator strength under 0.0001 per nm³. It sets the optical gap all the same, since it can still absorb a little, by itself or with a phonon. No bright line lies below the direct gap.", "Optical gap: 2.75 eV, with a numerical error of about 0.07 eV. That is an estimate of the indirect exciton's energy. Only the direct exciton is calculated, which lies at 2.90 eV, and the indirect one is taken to be bound as strongly. Light makes an indirect exciton only with a phonon, so absorption begins weakly.", "Spin–orbit coupling narrows r²SCAN's gap by 0.37 eV, which isn't included."], "on_the_method": {"caveats": ["Optical gap: 2.75 eV, with a numerical error of about 0.07 eV. That is an estimate of the indirect exciton's energy."], "uncertainty_of_the_calculation": {"optical gap": "0.07 eV"}}}, "run_times": {"this_calculation": ["G₀W₀@r²SCAN quasiparticle energies with their ground state, 3 runs (28 atoms): from 43 s (4 k-points, 1,923 bands, 100 eV screening cutoff) to 1.8 min (2 k-points, 2,076 bands, 105 eV screening cutoff) on 16 vCPUs (AMD EPYC), summing to 3.2 min.", "G₀W₀@r²SCAN quasiparticle energies with their ground state, 3 runs (28 atoms): from 24 s (9 k-points, 1,923 bands, 100 eV screening cutoff) to 4.6 min (2 k-points, 7,683 bands, 260 eV screening cutoff) on 60 vCPUs (AMD EPYC), summing to 6.3 min.", "r²SCAN+rVV10 single point with band energies (28 atoms, 12 k-points, bands at 4 k-points): 6 s on 16 vCPUs (AMD EPYC).", "r²SCAN single point (28 atoms, 12 k-points): 18 s on 4 vCPUs (Intel Xeon).", "r²SCAN single point (28 atoms, 60 k-points): 11 s on 16 vCPUs (AMD EPYC).", "r²SCAN single point with band energies, 5 runs (28 atoms): from 12 s (60 k-points, bands at 8 k-points) to 27 s (12 k-points, bands at 58 k-points) on 16 vCPUs, summing to 97 s.", "r²SCAN single point with band energies (28 atoms, 12 k-points, bands at 2 k-points): 21 s on 4 vCPUs (Intel Xeon).", "r²SCAN DFPT permittivity and Born charges with their ground state (28 atoms, 32 k-points, 256-point k-mesh for the field's response in a reduced basis): 12 min on 16 vCPUs (AMD EPYC).", "BSE@r²SCAN singlet and triplet excitons with their ground state and RPA screening, 5 runs (28 atoms, 28 valence and 12 conduction bands, 636 empty bands in the screening, 50 eV screening cutoff): from 76 s (8 k-points) to 22 min (30 k-points) on 16 vCPUs, summing to 46 min.", "BSE@r²SCAN singlet and triplet excitons with their ground state and RPA screening (28 atoms, 8 k-points, 64 valence and 47 conduction bands, 2,076 empty bands in the screening, 110 eV screening cutoff): 14 min on 32 vCPUs (Intel Xeon).", "BSE@G₀W₀@r²SCAN singlet exciton with its quasiparticle energies and ground state (28 atoms, 16 k-points, 28 valence and 12 conduction bands, 1,799 empty bands in the screening, 100 eV screening cutoff): 3.5 h on 16 vCPUs (Intel Xeon).", "r²SCAN+SOC single point with band energies (28 atoms, 12 k-points, with a search for the band edges over many further k-points): 59 s on 16 vCPUs (AMD EPYC).", "Together these used 87 vCPU-hours."]}}